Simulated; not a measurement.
{"formula": "FrCr(CO3)2", "space_group": "R-3", "property": "magnetocrystalline anisotropy and orbital moments", "method": {"name": "r²SCAN with spin–orbit coupling, in the projected form, by second variation", "program": "dft", "known_error": "On insulators with first-row d³ or high-spin d⁵ ions in our tests, it missed the measured anisotropy by up to 0.35 meV per magnetic atom. On eight of those in the DFT code, second variation missed by up to 0.13 meV, which was half of that crystal's measured value, and gave the wrong sign for one with a tiny anisotropy. r²SCAN has no unique form for spins that can tilt. On 60 random magnets with small cells, in the DFT code but with older PAW data and coarser k-meshes, the spin–orbit part in its multicollinear form, which we trust less, differed from the projected form's by a median of 21%, and had the other sign for 6. In the projected form, second variation came within 10% of self-consistent runs for 56 of the 58 of those that had both."}, "notes": ["These values belong to the calculated collinear order, which may well not be the real one, and another order would have others.", "With so heavy an element, second variation can be a third off a self-consistent result.", "The anisotropy is for 0 K, and includes the dipolar energy. We haven't tested the orbital moments against measurements.", "The remaining notes are on the crystal's structure and ground state.", "Nearly all the compounds of Fr from which the hull is built are copies of like elements' compounds, so a missing competing phase is likelier than usual.", "In our tests on oxides, the gap in r²SCAN with a U missed measured ones by 0.5 eV on average, and was about as often too wide as too narrow.", "r²SCAN+U can choose the wrong magnetic order, or give one to a crystal that really has none."], "caution": "Some of these results are doubtful; see the notes after them.", "structure": {"cell": {"a": 4.805, "c": 21.226}, "sites": [["Fr", "3a", 0, 0, 0], ["Cr", "3b", 0, 0, 0.5], ["C", "6c", 0, 0, 0.2178], ["O", "18f", 0.0443, 0.4287, 0.8867]], "relaxed_in": "r²SCAN+U (U = 1 eV on Cr)", "starting_structure": "a guess, made by putting other elements into another crystal's structure, with its cell estimated from like compounds, by learned potentials and a fit to DFT's volumes"}, "values": {"anisotropy_constant_MJ_per_m3": -0.004, "anisotropy_energy_meV_per_magnetic_atom": -0.0035, "easy_plane_at_right_angles_to": "c", "direction_is_clear_of_the_known_error": false, "spin_magnetisation_T": 0.25, "orbital_moments_μB": {"spins along c": {"Cr": -0.025}, "spins along a": {"Cr": -0.026}}}, "ground_state": {"method": "r²SCAN+U", "program": "dft", "energy_above_hull_meV_per_atom": 0, "magnetic_order": "ferromagnetic", "kind_of_order_is_decided_in_this_method": false}, "notes_on_the_results": {"notes": ["Spin–orbit coupling is added to the collinear state by second variation. In r²SCAN the spin moments within atomic spheres are Cr 2.45 μB. This calculation leaves out the U, so its moments and gap differ from the ground state's. Without spin–orbit coupling, and on a rough k-mesh, the gap is about 3.0 eV.", "The spins come out lying in the plane at right angles to c. Along c they cost 0.0035 meV per magnetic atom more, so K = −0.0040 MJ/m³. K is less than semilocal functionals usually miss by in an insulator, so which direction is easier isn't settled.", "In meV per magnetic atom, the energy along a less that along c is made of +0.0110 from spin–orbit coupling in second variation and −0.0145 from the dipolar fields between the atoms (without a sample's shape). Half the change in each element's spin–orbit energy is Fr −0.0047, Cr +0.0156, C −0.0001, O +0.0005. That splits what two elements cause together equally between them, and would add up to the first part if second order were exact.", "Orbital moments are means over a site's atoms, projected on orthogonalised (Löwdin) atomic orbitals, in second variation, and positive where parallel to the atom's spin.", "The anisotropy field 2|K|/M would be 0.040 T, but no field, magnetic hardness or energy product is given as a value, since K's sign isn't settled.", "The dipolar part is summed over the spin density of the run without spin–orbit coupling. It leaves out each atom's field on itself, taking an atom to be all the points that lie nearest to it. With touching spheres as the atoms, it would be −0.0135 meV per magnetic atom, in place of −0.0145.", "In its projected form, r²SCAN sees the spin density only along the direction that is being tested, so a tilt of the spins away from that direction has no exchange field.", "The finest k-mesh has 648 points, with a smearing of 0.05 eV. The directions are compared by their free energies at that smearing. The PAW data and the cutoff, of 594 eV, are the defaults of the DFT code.", "The remaining notes are on the crystal's structure and ground state.", "The magnetic order is undecided, since the lowest states are too close to rank with confidence."]}, "run_times": {"this_property": ["r²SCAN single point (10 atoms, 81 k-points, spin-polarised): 17 s on 4 vCPUs (Intel Xeon).", "NumPy and SciPy, dipolar sum over the spin density: 8 s on 4 vCPUs (Intel Xeon).", "r²SCAN single point with force-theorem magnetic anisotropy, continued from the converged state, 2 runs (10 atoms, 81 k-points, spin-polarised): 42 s and 1.9 min (648-point k-mesh for the non-self-consistent bands) on 4 vCPUs (Intel Xeon).", "Together these used 12 vCPU-minutes."]}}